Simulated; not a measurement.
{"formula": "CuS2O6F2", "space_group": "P-1", "property": "magnetic ground state among collinear orders", "method": {"name": "r²SCAN+rVV10", "program": "dft", "known_error": "On insulators without a U in our tests, it told rightly whether a magnet has a net moment or is an antiferromagnet in 124 of 135, missed measured ordered moments by 0.4 μB on average, and gave an order to 9 of 22 that really have none. Its competing phases and elements may have used one too. Put on one zero, their energies agreed within 0.13 meV per atom in nine of ten, but about one magnetic run in fifty ended in another state."}, "notes": ["The moments are spins alone, and a site's is that within a sphere whose radius is about 0.4 of its atom's shortest bond.", "A label such as O3 counts that element's sites, in the structure's order.", "Without a U, the gap in r²SCAN+rVV10 of a compound with moments on an open d shell can be several times too narrow."], "caution": "Some of these results are doubtful; see the notes after them.", "structure": {"cell": {"a": 4.749, "b": 4.929, "c": 6.752, "alpha": 92.41, "beta": 91.25, "gamma": 117.43}, "sites": [["Cu", "1a", 0, 0, 0], ["S", "2i", 0.34, 0.6754, 0.7682], ["O", "2i", 0.0607, 0.706, 0.8243], ["O", "2i", 0.3242, 0.3846, 0.8038], ["O", "2i", 0.3619, 0.0547, 0.1734], ["F", "2i", 0.3276, 0.6863, 0.5382]], "relaxed_in": "r²SCAN+rVV10", "starting_structure": "a calculated one from the Alexandria database"}, "values": {"magnetic_order": "antiferromagnetic", "kind_of_order_is_decided_in_this_method": true, "net_moment_μB_per_formula_unit": 0.0, "site_moments_μB": {"Cu": [0.75, -0.75], "O3": [0.04, -0.04], "O1": [0.03, -0.03]}, "list_of_orders_from_another_structure_or_filling": [{"order": "spins opposed in 2/3 of the Cu–Cu pairs at 4.88 Å and all at 6.72 Å", "energy_meV_per_magnetic_atom": -78}, {"order": "the ground state's order (spins opposed in 2/3 of the Cu–Cu pairs at 4.88 Å and none at 6.72 Å)", "energy_meV_per_magnetic_atom": -78}, {"order": "parallel spins", "energy_meV_per_magnetic_atom": 0}, {"order": "spins opposed in none of the Cu–Cu pairs at 4.88 Å and all at 6.72 Å", "energy_meV_per_magnetic_atom": 0.4}]}, "ground_state": {"method": "r²SCAN+rVV10", "program": "dft", "energy_above_hull_meV_per_atom": 0}, "notes_on_the_results": {"notes": ["By their coarse meshes of k-points, the list's energies can be several meV off.", "The crystal's relaxation began in space group P-3 with 11 atoms in the primitive cell, and didn't keep that symmetry.", "Spins are opposed in all of the Cu–Cu pairs at 4.75 Å and in none at 4.93 Å. The spins form alternating (100) layers, 4.2 Å apart.", "This is the lowest state found from seven collinear starts. The list's distances and energies, per Cu, are from rougher runs with fewer k-points, on the structure to which parallel spins first relaxed. With the two compared states relaxed and with the full k-points, this state lies 0.8 meV per Cu below parallel spins. The list leaves out the state without moments, which lies at +314. In the list, the states at 0 and +0.4 are metals.", "The starting structure's symmetry leaves electrons in a partly filled degenerate level, which this order's lower symmetry splits. Parallel spins weren't found with the same distortion, so the small difference between the two may hold more than a coupling of the spins.", "The list is from before parallel spins gained 276 meV per Cu, so its differences hold much of that gain, and aren't couplings of the spins."]}}